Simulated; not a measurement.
{"series": "NH₃ through sheets with a ten-atom hole (two fused rings) whose 8 rim atoms each carry one H", "what_changes": "the sheet", "about": "These values are gathered from the members' own records, and the series may have further members that aren't given here. A pair of members is compared in the methods that have both. The methods disagree on it if two put it in opposite orders, each by more than any stated margin, and it's otherwise too close to tell if one is within that margin. Signs are counted likewise. A percentage is null where the mean size is within the margin. Agreement between methods doesn't show that they're right.", "quantities": [{"quantity": "the highest saddle on the lowest way through that was found, over the free gas and the empty sheet (negative where it's no barrier to a molecule that comes from the gas), in eV", "methods_and_checks": ["Plane-wave PAW DFT in VASP 6.6.1, on a neutral, free-standing sheet. r²SCAN+rVV10 (in TaS₂ and NbS₂, rev-vdW-DF2) relaxed the minima and paths, which the learned potential PET-MAD-S 1.6 proposed, and the other functionals are single points at its structures. Energies are static, with no zero-point terms. This kind missed four of its five marks against measurements, in r²SCAN+rVV10, one of them only for want of two rates. The barriers out of bilayer silica's cage for Ar, Kr and Xe are 1% under, 11% over and 22% over those that we infer from release temperatures on Ru (Zhong et al., Adv. Funct. Mater. 29, 1806583), so their rise from Ar to Xe is 57% too steep. Ten wells on graphene are 19% deeper in all than values scaled from graphite's, and neon's twice as deep. Three wells' heights are within 4%. Of twelve measured limits on rates through perfect sheets, ten are met, and for two we have no rate. We found no measured barrier for a known vacancy, boundary or hole, so those are unchecked. The search can miss a lower path or minimum. Eight random cases were searched again, harder and from another seed: seven gave the same within 2 meV, and one a top 16% higher. In cells 1.8 times as large, three cases on graphene and h-BN had tops and wells within 7%. The other functionals are at the main one's lattice constant, so part of their spread is strain. In graphene and h-BN, RPBE gains about 0.8 eV for each Å by which the sheet's bonds lengthen in all, which can be most of a low barrier, and rev-vdW-DF2 a third of that. On the chalcogenides that turns the relaxations' noise into up to 0.01 eV, or all of helium's well. "], "members": [{"member": "graphene", "note": "At the top the sheet's bonds are 0.40 Å longer in all than when it is empty. By a fit across our cases, that alone lowers RPBE+D3(0)'s value by about 0.3 eV, as the sheet isn't at its own lattice constant, so the spread here isn't that of the fully relaxed methods.", "r²SCAN+rVV10": 0.083, "HSE06+D3(BJ)": 0.205, "rev-vdW-DF2": 0.062, "RPBE+D3(0)": -0.14}, {"member": "monolayer h-BN", "note": "In r²SCAN+rVV10 the top lies under the free gas, so it's a barrier only to a molecule that has settled in a well. Another proposed path gave no reliable top, and could be lower. At the top the sheet's bonds are 0.34 Å longer in all than when it is empty. By a fit across our cases, that alone lowers RPBE+D3(0)'s value by about 0.3 eV, as the sheet isn't at its own lattice constant, so the spread here isn't that of the fully relaxed methods.", "r²SCAN+rVV10": -0.06, "HSE06+D3(BJ)": 0.051, "rev-vdW-DF2": -0.075, "RPBE+D3(0)": -0.22}], "agreement": {"margin": 0.05, "all methods": {"on_each_member's_sign": {"agree": 0, "disagree": 2}, "on_each_pair's_order": {"agree": 1, "disagree": 0}}, "HSE06+D3(BJ) against r²SCAN+rVV10": {"on_each_member's_sign": {"agree": 1, "disagree": 1}, "on_each_pair's_order": {"agree": 1, "disagree": 0}, "mean_difference": 0.116, "mean_absolute_difference_as_percent_of_the_mean_size": 162.9, "mean_absolute_difference_in_changes_between_members_as_percent_of_their_mean_size": 7.7}, "rev-vdW-DF2 against r²SCAN+rVV10": {"on_each_member's_sign": {"agree": 2, "disagree": 0}, "on_each_pair's_order": {"agree": 1, "disagree": 0}, "mean_difference": -0.018, "mean_absolute_difference_as_percent_of_the_mean_size": 25.2, "mean_absolute_difference_in_changes_between_members_as_percent_of_their_mean_size": 4.2}, "RPBE+D3(0) against r²SCAN+rVV10": {"on_each_member's_sign": {"agree": 1, "disagree": 1}, "on_each_pair's_order": {"agree": 1, "disagree": 0}, "mean_difference": -0.192, "mean_absolute_difference_as_percent_of_the_mean_size": 267.8, "mean_absolute_difference_in_changes_between_members_as_percent_of_their_mean_size": 44.1}}}, {"quantity": "the lowest unbonded minimum that was found at the opening before any hump of the way through, from above, over the free gas and the empty sheet (negative where it binds), in eV", "methods_and_checks": ["Plane-wave PAW DFT in VASP 6.6.1, on a neutral, free-standing sheet. r²SCAN+rVV10 (in TaS₂ and NbS₂, rev-vdW-DF2) relaxed the minima and paths, which the learned potential PET-MAD-S 1.6 proposed, and the other functionals are single points at its structures. Energies are static, with no zero-point terms. This kind missed four of its five marks against measurements, in r²SCAN+rVV10, one of them only for want of two rates. The barriers out of bilayer silica's cage for Ar, Kr and Xe are 1% under, 11% over and 22% over those that we infer from release temperatures on Ru (Zhong et al., Adv. Funct. Mater. 29, 1806583), so their rise from Ar to Xe is 57% too steep. Ten wells on graphene are 19% deeper in all than values scaled from graphite's, and neon's twice as deep. Three wells' heights are within 4%. Of twelve measured limits on rates through perfect sheets, ten are met, and for two we have no rate. We found no measured barrier for a known vacancy, boundary or hole, so those are unchecked. The search can miss a lower path or minimum. Eight random cases were searched again, harder and from another seed: seven gave the same within 2 meV, and one a top 16% higher. In cells 1.8 times as large, three cases on graphene and h-BN had tops and wells within 7%. The other functionals are at the main one's lattice constant, so part of their spread is strain. In graphene and h-BN, RPBE gains about 0.8 eV for each Å by which the sheet's bonds lengthen in all, which can be most of a low barrier, and rev-vdW-DF2 a third of that. On the chalcogenides that turns the relaxations' noise into up to 0.01 eV, or all of helium's well. "], "members": [{"member": "graphene", "r²SCAN+rVV10": -0.35, "HSE06+D3(BJ)": -0.34, "rev-vdW-DF2": -0.31, "RPBE+D3(0)": -0.33}, {"member": "monolayer h-BN", "r²SCAN+rVV10": -0.33, "HSE06+D3(BJ)": -0.29, "rev-vdW-DF2": -0.33, "RPBE+D3(0)": -0.38}], "agreement": {"margin": 0.02, "all methods": {"on_each_member's_sign": {"agree": 2, "disagree": 0}, "on_each_pair's_order": {"agree": 0, "disagree": 1}}, "HSE06+D3(BJ) against r²SCAN+rVV10": {"on_each_member's_sign": {"agree": 2, "disagree": 0}, "on_each_pair's_order": {"agree": 0, "disagree": 0, "too_close_to_tell": 1}, "mean_difference": 0.025, "mean_absolute_difference_as_percent_of_the_mean_size": 7.4, "mean_absolute_difference_in_changes_between_members_as_percent_of_their_mean_size": null}, "rev-vdW-DF2 against r²SCAN+rVV10": {"on_each_member's_sign": {"agree": 2, "disagree": 0}, "on_each_pair's_order": {"agree": 0, "disagree": 0, "too_close_to_tell": 1}, "mean_difference": 0.02, "mean_absolute_difference_as_percent_of_the_mean_size": 5.9, "mean_absolute_difference_in_changes_between_members_as_percent_of_their_mean_size": null}, "RPBE+D3(0) against r²SCAN+rVV10": {"on_each_member's_sign": {"agree": 2, "disagree": 0}, "on_each_pair's_order": {"agree": 0, "disagree": 0, "too_close_to_tell": 1}, "mean_difference": -0.015, "mean_absolute_difference_as_percent_of_the_mean_size": 10.3, "mean_absolute_difference_in_changes_between_members_as_percent_of_their_mean_size": null}}}]}